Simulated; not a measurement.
{"material": "Two layers of PtSe₂, antiparallel, at +2% biaxial strain", "series": ["Two layers of PtSe₂, antiparallel: the biaxial strain changes"], "method": "Plane-wave PAW DFT in VASP, with static nuclei and a dipole correction, for a free-standing stack. It's relaxed in r²SCAN+rVV10 at 400 eV and 12×12 k-points, and again in each of rev-vdW-DF2, optB86b-vdW and LDA, on that method's own lattice. The lattice is the lone layer's, with the stated strain (positive is tensile). HSE06-D3(BJ) gives single points on the r²SCAN+rVV10 structures, at 350 eV and 9×9 k-points. Levels are generalised Kohn–Sham ones, on the mesh and the lines of symmetry, or for HSE06 on its mesh and at the main method's edges and valleys. Spin–orbit coupling is left out unless it's named, and starts with spin were tried in r²SCAN+rVV10. Each layer's type of structure is assumed, and it may never have been made in that form. The whole upper layer is shifted along the cell's long diagonal, and at each shift only its mean place in the plane is held. Each stacking keeps its symmetry, which in the hollows is threefold. Barriers and stresses are read from a Fourier series through those energies and slopes. Real bilayers switch by moving their walls, so the barrier gives no coercive field. The FFT grids are set by hand, so that compared runs share them, and VASP warns wherever one is under its accurate size.", "definitions": "In the eclipsed stacking the facing anions lie over each other, and the hollow ones are a third and two thirds of the cell's long diagonal from it. A stacking's letters are its planes' sites from the bottom, with capitals for the anions and a space between layers. Two layers are parallel if the sites run the same way from the first plane of each to its second. The binding energy is against the layers alone on the same lattice, per area of one interface, and a spacing is between the facing planes of atoms. The potential's step is the electrostatic potential in the vacuum above less that below, and so is positive where the dipole points up. An electron's vacuum level is that much higher below than above. The polarisation is the dipole per area, which is ε₀ times the step. The moved electrons are those that cross the middle of a gap as the layers are put together.", "known_errors": ["Against measurements, r²SCAN+rVV10's mean absolute error, as a share of their mean, is 16% for the steps of BN's and four dichalcogenides' parallel stacks of 2 to 6 layers (chiefly Wang et al., arXiv:2108.07659, and Cao et al., arXiv:2407.20303; 14 values, mostly too low; 18% in changes between like cases, with 13 of 16 the right way; mark met); 2.8% for a BN bilayer's steps up to 1.7 GPa (arXiv:2609.30491; 5 values, mostly too high; 13% in changes between like cases, with 10 of 10 the right way; mark met); 6% for the splittings at K between the layers of WSe₂ (2 values; 36% in changes between like cases, with 1 of 1 the right way; mark met); 7% for bilayers' shear modes (10 values, mostly too low; 29% in changes between like cases, with 4 of 4 the right way; mark met); 6% for their breathing modes (7 values, mostly too low; 48% in changes between like cases, with 5 of 5 the right way; mark met); 51% for a shear wall's width in WS₂ (Weston et al., arXiv:1911.12664, who don't define it; 1 value, too high; mark missed); 0.3% for hexagonal layers' lattice constants, against their bulk crystals' (11 values, mostly too high; 2.2% in changes between like cases, with 53 of 53 the right way; mark met); 1.6% for the distances between layers' middles, against their bulk crystals' (13 values, mostly too high; 3.4% in changes between like cases, with 67 of 67 the right way; mark met). The marks are our own, and were set beforehand.", "Barriers and binding energies weren't checked against measurements. In an early sample of these bilayers, the bridge's energy differs from the RPA's by 6% (40 cases, and 30% at worst) in r²SCAN+rVV10, and by 77% (40 cases, mostly above, and 124% at worst) in HSE06-D3(BJ). Neither the RPA nor HSE06-D3(BJ) has its own spacings, on which that energy depends steeply.", "The LDA has no long-range dispersion. Its binding energies in an early sample of bilayers differ from r²SCAN+rVV10's by 34% (144 cases, mostly below, and 50% at worst).", "In an early sample, Quantum ESPRESSO differs from VASP by 7% (47 cases, mostly below, and at worst −9.9 against +1.9 mV) in the step, and 11% (56 cases, mostly below, and 18% at worst) in the bridge's energy. Each such percentage is the sum of the differences' sizes over the sum of the values'. A later case can differ by more than the sample's worst.", "A Janus layer's own step differs between the codes through Quantum ESPRESSO's potentials, which were made for PBE. In one MoSSe layer its step is 11% under VASP's with PseudoDojo's and 5% over with SG15's, while harder potentials move VASP's by under 2%.", "Band edges and gaps weren't checked against measurements. These methods' gaps, HSE06's included, are usually under a free layer's quasiparticle gap."], "layers_from_the_bottom": [{"layer": "PtSe₂", "structure": "octahedral (T)", "r²SCAN+rVV10": {"own_lattice_constant_A": 3.687, "strain_percent": 2.0, "size_of_its_own_step_V": 0.0}}], "symmetry": "The two hollow stackings are each other's mirror images, with the same energy and opposite dipoles. So only the first is listed, and the bridge and the eclipsed stacking have no vertical dipole.", "lattice_constant_A": {"r²SCAN+rVV10": 3.761, "rev-vdW-DF2": 3.787, "optB86b-vdW": 3.784, "LDA": 3.752}, "binding_energy_in_the_lower_hollow_meV_per_A2": {"r²SCAN+rVV10": 20.74, "LDA": 18.44}, "stackings": {"first hollow": {"sites": "AbC AcB", "spacing_A": {"r²SCAN+rVV10": 2.904, "rev-vdW-DF2": 2.739, "optB86b-vdW": 2.743, "LDA": 2.593}, "potential's_step_mV": {"r²SCAN+rVV10": 83.7, "rev-vdW-DF2": 84.0, "optB86b-vdW": 83.8, "LDA": 104.9, "HSE06-D3(BJ)": 89.9}, "upward_force_left_on_the_upper_layer_eV_per_A_per_cell": {"HSE06-D3(BJ)": -0.175}, "electrons_moved_up_1e12_per_cm2": {"r²SCAN+rVV10": [-3.09]}, "rise_of_the_mean_potential_at_the_atoms_between_the_layers_mV": {"r²SCAN+rVV10": 73.5, "rev-vdW-DF2": 70.5, "rev-vdW-DF2 with spin–orbit coupling": 74.8, "optB86b-vdW": 70.5, "LDA": 90.4, "HSE06": 81.0}, "shear_mode_of_rigid_layers_per_cm": {"r²SCAN+rVV10": 17.2, "optB86b-vdW": 18.5, "LDA": 20.2}, "breathing_mode_of_rigid_layers_per_cm": {"r²SCAN+rVV10": 26.4, "rev-vdW-DF2": 29.3, "optB86b-vdW": 29.2, "LDA": 33.7}, "gap_eV": {"r²SCAN+rVV10": 0.715, "rev-vdW-DF2": 0.405, "optB86b-vdW": 0.426, "LDA": 0.319, "HSE06": 1.051}, "valence_and_conduction_edges_against_the_vacuum_above_eV": {"r²SCAN+rVV10": [-5.368, -4.652], "rev-vdW-DF2": [-5.227, -4.821], "optB86b-vdW": [-5.184, -4.758], "LDA": [-5.107, -4.788], "HSE06": [-5.508, -4.457]}, "their_places": {"r²SCAN+rVV10": ["0.21 of the way from Γ to K, with 52% and 48% on the layers from the bottom", "0.50 of the way from Γ to M, with 46% and 54% on the layers from the bottom"], "rev-vdW-DF2 with spin–orbit coupling": ["0.21 of the way from Γ to K, with 53% and 47% on the layers from the bottom", "0.50 of the way from Γ to M, with 44% and 56% on the layers from the bottom"], "HSE06": ["0.21 of the way from Γ to K, with 52% and 48% on the layers from the bottom", "0.50 of the way from Γ to M, with 46% and 55% on the layers from the bottom"]}}, "bridge": {"sites": "midway between the hollows", "energy_over_the_first_hollow_meV_per_cell": {"r²SCAN+rVV10": 28.46, "LDA": 38.66, "HSE06-D3(BJ)": 47.38}, "spacing_A": {"r²SCAN+rVV10": 3.044, "LDA": 2.733}, "upward_force_left_on_the_upper_layer_eV_per_A_per_cell": {"HSE06-D3(BJ)": -0.158}}, "eclipsed": {"sites": "AbC CbA", "energy_over_the_first_hollow_meV_per_cell": {"r²SCAN+rVV10": 125.46, "LDA": 162.08, "HSE06-D3(BJ)": 233.97}, "spacing_A": {"r²SCAN+rVV10": 3.84, "rev-vdW-DF2": 3.728, "optB86b-vdW": 3.724, "LDA": 3.677}, "upward_force_left_on_the_upper_layer_eV_per_A_per_cell": {"HSE06-D3(BJ)": -0.11}}}, "sliding_between_the_hollows": {"change_in_the_step_from_the_first_to_the_second_mV": {"r²SCAN+rVV10": -167.4, "rev-vdW-DF2": -168.0, "optB86b-vdW": -167.6, "LDA": -209.7, "HSE06-D3(BJ)": -179.7}, "half_the_change_in_polarisation_pC_per_m": {"r²SCAN+rVV10": 0.741, "rev-vdW-DF2": 0.744, "optB86b-vdW": 0.742, "LDA": 0.929, "HSE06-D3(BJ)": 0.796}, "methods_agree_on_that_change's_sign": "yes", "barrier_from_the_lower_hollow_meV_per_cell": {"r²SCAN+rVV10": 28.46, "LDA": 38.66}, "barrier_from_the_lower_hollow_meV_per_A2": {"r²SCAN+rVV10": 2.324, "LDA": 3.171}, "largest_shear_stress_out_of_the_lower_hollow_MPa": {"r²SCAN+rVV10": 541.0, "LDA": 740.0}}, "lone_wall_between_opposite_domains": {"model": "These are worked out from each method's sliding curve and the layer's stiffness, by the continuum Frenkel–Kontorova model of two flat sheets that share the strain, and not from a cell with a wall in it. A shear wall runs along the slip, and a tensile one across it. The width is the slip over its steepest gradient.", "layer's_C11_and_C12_N_per_m": {"r²SCAN+rVV10": [76.8, 17.3], "rev-vdW-DF2": [68.0, 15.3], "optB86b-vdW": [68.5, 15.6], "LDA": [72.3, 16.1]}, "shear_wall's_energy_eV_per_nm": {"r²SCAN+rVV10": 0.952, "optB86b-vdW": 0.967, "LDA": 1.072}, "shear_wall's_width_nm": {"r²SCAN+rVV10": 3.07, "optB86b-vdW": 2.71, "LDA": 2.55}, "tensile_wall's_energy_eV_per_nm": {"r²SCAN+rVV10": 1.529, "optB86b-vdW": 1.556, "LDA": 1.72}, "tensile_wall's_width_nm": {"r²SCAN+rVV10": 4.93, "optB86b-vdW": 4.37, "LDA": 4.09}}, "r²SCAN+rVV10_along_the_long_diagonal": {"shift_from_the_eclipsed_stacking_A": [0.0, 1.086, 2.171, 2.714, 3.257], "energy_meV_per_cell": [125.46, 85.88, 0.0, 16.29, 28.46], "spacing_A": [3.84, 3.456, 2.904, 2.981, 3.044], "potential's_step_mV": [0.0, 12.5, 83.7, 54.8, 0.0]}, "r²SCAN+rVV10_structure_in_the_first_hollow": {"cell_A": [[3.257, -1.8805, 0.0], [3.257, 1.8805, 0.0], [0.0, 0.0, 23.0]], "fractional_positions": {"Se": "0.0000 0.0000 0.3249; 0.6667 0.6667 0.4368; 0.0000 0.0000 0.5631; 0.3333 0.3333 0.6751", "Pt": "0.3333 0.3333 0.3811; 0.6667 0.6667 0.6190"}}, "run_times": ["r²SCAN+rVV10 relaxation in VASP, 8 runs (3 to 6 atoms): 47 to 286 s each on 8 vCPUs (AMD EPYC).", "r²SCAN+rVV10 relaxation in VASP, 4 runs (6 atoms): 371 to 555 s each on 16 vCPUs (AMD EPYC).", "r²SCAN+rVV10 single point and bands in VASP (6 atoms): 117 s on 16 vCPUs (AMD EPYC).", "r²SCAN+rVV10 single points in VASP (6 atoms): 480 s on 8 vCPUs (Intel Xeon).", "rev-vdW-DF2 relaxation in VASP, 10 runs (3 to 6 atoms): 29 to 348 s each on 8 vCPUs (AMD EPYC, Intel Xeon).", "rev-vdW-DF2 single point and bands in VASP (6 atoms): 110 s on 8 vCPUs (AMD EPYC).", "rev-vdW-DF2 single point and bands with spin–orbit coupling in VASP (6 atoms): 348 s on 16 vCPUs (AMD EPYC).", "rev-vdW-DF2 single points in VASP (6 atoms): 147 s on 8 vCPUs (Intel Xeon).", "optB86b-vdW relaxation in VASP, 10 runs (3 to 6 atoms): 30 to 339 s each on 8 vCPUs (AMD EPYC, Intel Xeon).", "optB86b-vdW single point and bands in VASP (6 atoms): 75 s on 8 vCPUs (Intel Xeon).", "optB86b-vdW single points in VASP (6 atoms): 224 s on 8 vCPUs (AMD EPYC).", "LDA relaxation in VASP, 10 runs (3 to 6 atoms): 17 to 334 s each on 8 vCPUs (AMD EPYC, Intel Xeon).", "LDA single point and bands in VASP (6 atoms): 48 s on 8 vCPUs (Intel Xeon).", "LDA single points in VASP (6 atoms): 226 s on 8 vCPUs (AMD EPYC).", "HSE06-D3(BJ) single point in VASP, 3 runs (6 atoms): 435 to 836 s each on 32 vCPUs (AMD EPYC, Intel Xeon).", "r²SCAN+rVV10 single points with spin in VASP (6 atoms): 330 s on 8 vCPUs (Intel Xeon).", "r²SCAN+rVV10 single points of the layers, together and alone, in VASP (6 atoms): 174 s on 8 vCPUs (AMD EPYC)."]}